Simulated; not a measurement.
{"formula": "Ca2Ag4Zn3In", "space_group": "P-4m2", "property": "optical response and colour of a metal", "method": {"name": "r²SCAN", "program": "dft", "known_error": "In our tests on 21 metals, its reflectance near 633 nm missed the measured one by 4 percentage points in the median, but by 19 to 28 in copper, TiN and AuAl₂, and in an earlier test by 38 in VN."}, "notes": ["The spectrum is that of independent particles, without local fields or spin–orbit coupling. The free electrons' damping isn't calculated, but taken as 0.1 eV. The transitions between bands are smeared by 0.1 eV, and their lifetimes, which would smooth peaks and dips, are left out.", "A reflectance is a flat surface's at normal incidence, and the colour is that of its mirror reflection in daylight. They and ε are means over polarisations. The film is free-standing and has that mean ε, and the sunlight is AM1.5G. The sphere is far smaller than the wavelength, and a value for a range is a mean over photon energy.", "r²SCAN puts the filled d bands of Ag too high, so any transitions from them begin too low, in a true metal by some tenths of an eV.", "The lowest plasmon is taken as the first energy at which ε₁ rises through zero with an ε₂ under 2, or under 5 if that zero is sharp. The strongest peak of energy loss can lie far higher. Over 8 eV ε₁ often grazes zero, so the plasmon can be many eV wide, and another zero could have counted. Its energy hasn't been tested against measurement."], "values": {"unscreened_plasma_energy_of_free_electrons_eV": 5.58, "least_unscreened_plasma_energy_over_polarisations_eV": 3.65, "polarisation_of_plasmon_and_onset": "across c", "lowest_plasmon_eV": 9.99, "interband_onset_eV": null, "reflectance_percent": {"450 nm": 75, "550 nm": 82, "633 nm": 84, "650 nm": 84}, "permittivity_at_633_nm": {"ε1": -19, "ε2": 8.1}, "interband_ε2": {"0.5 eV": 153, "0.75 eV": 51, "1 eV": 28, "1.25 eV": 22, "1.5 eV": 21, "2 eV": 7.3, "3 eV": 2.9, "5 eV": 4.1}, "plasmonic_quality_−ε1/ε2_at_633_nm": 2.3, "colour_CIELAB": {"L*": 93, "a*": -1, "b*": 5, "C*": 5}, "sunlight_absorbed_by_an_opaque_piece_percent": 18, "daylight_through_a_10_nm_film_percent": 40, "width_of_hyperbolic_range_eV": 0.0, "absorption_of_a_small_sphere_in_water_um2_per_um3": {"400 to 700 nm": 30, "700 to 1350 nm": 2.4}, "mean_interband_ε2_from_800_to_2500_nm": 43}, "structure": {"cell": {"a": 4.224, "c": 11.783}, "sites": [["Ca", "2g", 0, 0.5, 0.2454], ["Ag", "1a", 0, 0, 0], ["Ag", "1b", 0.5, 0.5, 0], ["Ag", "2g", 0, 0.5, 0.652], ["Zn", "1c", 0.5, 0.5, 0.5], ["Zn", "2g", 0, 0.5, 0.8671], ["In", "1d", 0, 0, 0.5]], "relaxed_in": "r²SCAN", "starting_structure": "a calculated one from the Alexandria database"}, "ground_state": {"method": "r²SCAN", "program": "dft", "energy_above_hull_meV_per_atom": 68, "magnetic_order": "none"}, "notes_on_the_results": {"notes": ["The free electrons' plasma energy is 5.58 eV (6.3 across c and 3.7 along c). The plasmon is given for light polarised across c, where the crystal conducts best. With the transitions between bands, the lowest plasmon lies at 9.99 eV, where that polarisation's ε₁ rises through zero and ε₂, with the free electrons' part, is 1.0.", "Up to 8 eV, the mean ε₂ of the transitions between bands has a local peak of 4.6 at 3.7 eV. For light polarised across c, the ε₂ of the transitions between bands is already over 1 at 0.3 eV, the lowest energy that is looked at, so no onset is given. A clear window, in which it stays under 1 just above the plasmon, is looked for only where the plasmon lies under 5 eV.", "At 633 nm, depending on the polarisation, it reflects 83% across c and 87% along c, a contrast of 4 points.", "Between 0.5 and 5 eV, a small sphere of it in water absorbs with its most prominent peak at 3.07 eV, where its cross-section for each volume is 97 μm² per μm³ and ε is −3.0 + 2.8i for the polarisation that absorbs most. The sphere's plasmon needs ε₁ near −3.5 and a small ε₂.", "From 0.3 eV, the lowest energy that is looked at, to 0.37 eV, ε₁ is negative for one polarisation and positive for another. But to count as hyperbolic it has to be larger in size than ε₂ in both, and no such range is 0.05 eV wide. Within that stretch it comes nearest at 0.30 eV, where ε is −379 + 322i across c and 83 + 358i along c."]}, "run_times": {"this_property": ["r²SCAN single point with independent-particle optics (10 atoms, 300 k-points, 75-point k-mesh for the optics, 149 bands, k·p interpolation between the k-points): 2.7 min on 4 vCPUs (Intel Xeon)."]}}